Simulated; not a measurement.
{"formula": "Ca2PdPtZn", "space_group": "Imm2", "property": "relaxed structure and formation energy", "method": {"name": "r²SCAN", "program": "our DFT code", "known_error": "On alloys and other crystals with few anions or none in our tests, it missed measured formation enthalpies by 0.05 eV per atom and volumes by 1.5% on average. Its competing phases and elements may have used one too. Put on one zero, their energies agreed within 0.13 meV per atom in nine of ten, but about one magnetic run in fifty ended in another state."}, "notes": ["A learned potential took the relaxation's first steps, and DFT finished it. No distortion of lower symmetry was looked for, except any that an order of spins or orbitals brings, so the crystal may be unstable against one.", "The values with spin–orbit coupling rest on a further run, with no atom moved. All the others leave it out. In our tests on six compounds, our DFT code and VASP differed by 0.01 eV per atom on average in the coupling's effect on the formation energy.", "The hull is built from a list of measured and predicted phases of these elements, in the same method. Most of those were relaxed by a learned potential and then loosely by DFT, which in a few left the potential's cell as it was.", "In our tests the cohesive energies of 22 transition metals missed by 0.4 eV per atom on average, and a compound carries its elements' errors in proportion.", "The states at the Fermi level are averaged over about 0.1 eV.", "Our list of phases has no other structure of this formula, so none was compared."], "structure": {"cell": {"a": 4.23, "b": 8.703, "c": 5.708}, "sites": [["Ca", "4d", 0, 0.3021, 0], ["Pd", "2a", 0, 0, 0.2549], ["Pt", "2a", 0, 0, 0.7405], ["Zn", "2b", 0, 0.5, 0.4944]], "relaxed_in": "r²SCAN", "before_relaxation": {"source": "a calculated one from the Open Quantum Materials Database", "space_group": "Imm2", "cell": {"a": 4.294, "b": 8.739, "c": 5.718}, "sites": [["Ca", "4d", 0, 0.3026, 0], ["Pd", "2a", 0, 0, 0.2563], ["Pt", "2a", 0, 0, 0.7423], ["Zn", "2b", 0, 0.5, 0.4968]]}}, "values": {"formation_energy_eV_per_atom": -0.832, "energy_above_hull_meV_per_atom": 0, "cohesive_energy_eV_per_atom": 3.92, "band_gap_eV": 0.0, "states_at_fermi_level_per_eV_per_atom": 0.4, "unenhanced_sommerfeld_coefficient_mJ_per_K2_per_mol_of_atoms": 0.94, "density_g_per_cm3": 7.07, "volume_Å3_per_atom": 21.01, "magnetic_order": "none", "formation_energy_with_spin_orbit_eV_per_atom": -0.816, "band_gap_with_spin_orbit_eV": 0.0, "states_at_fermi_level_with_spin_orbit_per_eV_per_atom": 0.4, "dimensions_of_bonding": 3, "is_polar": true, "nearest_neighbours_Å": {"Pt–Zn": 2.56, "Pd–Zn": 2.59, "Ca–Pd": 3.01}, "neighbours": {"Ca": "3 Pd (1 at 3.01 and 2 at 3.07 Å), 3 Pt (1 at 3.02 and 2 at 3.05 Å), 4 Zn (1 at 3.31, 1 at 3.36 and 2 at 3.37 Å) and 5 Ca (1 at 3.44 and 4 at 3.67 Å)", "Pd": "2 Zn at 2.59 Å, 2 Pt at 2.77 and 2.94 Å and 6 Ca (2 at 3.01 and 4 at 3.07 Å)", "Pt": "2 Zn at 2.56 Å, 2 Pd at 2.77 and 2.94 Å and 6 Ca (2 at 3.02 and 4 at 3.05 Å)", "Zn": "2 Pt at 2.56 Å, 2 Pd at 2.59 Å and 8 Ca (2 at 3.31, 2 at 3.36 and 4 at 3.37 Å) [icosahedron]"}, "lowest_mixture_of_other_formulas": [{"formula": "Ca2Pd2Zn", "space_group": "Immm", "share_of_atoms": 0.5, "formation_energy_eV_per_atom": -0.701, "structure_is_by_analogy": true}, {"formula": "Ca2Pt2Zn", "space_group": "Immm", "share_of_atoms": 0.5, "formation_energy_eV_per_atom": -0.952, "structure_is_by_analogy": true}], "energy_above_that_mixture_meV_per_atom": -5}, "notes_on_the_results": {"notes": ["The formation energy is relative to fcc Ca, fcc Pd (ferromagnetic in r²SCAN, unlike the real metal; the moments lower it by about 10 meV per atom), fcc Pt and hcp Zn.", "The relaxed crystal is itself among the listed phases, one from OQMD.", "No lower state came from starting with parallel spins."]}, "run_times": {"relaxation_and_ground_state": ["The learned potential PET-MAD, first guess at the structure, which DFT may not use (5 atoms): 13 s on 4 vCPUs (Intel Xeon).", "Our DFT code, r²SCAN single point, 5 runs (5 atoms): from 8 s (288 k-points, light settings) to 21 s (864 k-points) on 4 vCPUs (AMD EPYC), summing to 81 s.", "Our DFT code, r²SCAN relaxation (5 atoms, 432 k-points, 4 steps): 31 s on 4 vCPUs (AMD EPYC).", "Our DFT code, r²SCAN relaxation (5 atoms, 864 k-points, 4 steps): 19 s on 16 vCPUs (AMD EPYC).", "Our DFT code, r²SCAN single point with band energies (5 atoms, 576 k-points, bands at 331 k-points): 54 s on 4 vCPUs (AMD EPYC).", "Our DFT code, r²SCAN single point with density of states (5 atoms, 256 k-points, 2,048-point k-mesh for the density of states): 18 s on 4 vCPUs (AMD EPYC).", "Our DFT code, r²SCAN+SOC single point with density of states (5 atoms, 256 k-points, 2,048-point k-mesh for the density of states): 32 s on 16 vCPUs (AMD EPYC).", "Together these used 27 vCPU-minutes."]}}